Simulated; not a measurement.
{"formula": "BiMn2O5", "space_group": "Pbam", "property": "relaxed structure and ground state", "method": {"name": "PBE+D3", "program": "dft", "in_general": "The crystal is relaxed with density functional theory in a plane-wave PAW code, using PBE+D3, with spin. That is PBE, a GGA functional, with the D3(BJ) correction for dispersion forces. DFT starts from a learned potential's guess (PET-MAD or PET-OMat) where that lies near the starting structure, and from the starting structure too where the guess goes far. A few collinear magnetic orders are tried wherever a moment survives, and the relaxation keeps the starting symmetry unless such an order lowers it. All this is at 0 K, for perfectly ordered crystals, without zero-point energy, spin–orbit coupling or a Hubbard U.", "caveats": ["Spin–orbit coupling, which is left out, may narrow or close this gap. In our tests on 266 insulators with bismuth, pooled over methods from PBE and r²SCAN to hybrids and G₀W₀, it took 0.45 eV off the gap in the median, and up to 1.7."]}, "caution": "Some of these results are doubtful; see the notes after them.", "structure": {"cell": {"a": 7.502, "b": 8.589, "c": 5.737}, "sites": [["Bi", "4g", 0.1524, 0.3311, 0], ["Mn", "4e", 0, 0, 0.2605], ["Mn", "4h", 0.0975, 0.6474, 0.5], ["O", "4f", 0, 0.5, 0.285], ["O", "4g", 0.1557, 0.0537, 0], ["O", "4h", 0.1489, 0.0709, 0.5], ["O", "8i", 0.1085, 0.7974, 0.2547]], "relaxed_in": "PBE+D3", "starting_structure": "a measured one from the Crystallography Open Database", "before_relaxation": {"space_group": "Pbam", "cell": {"a": 7.54, "b": 8.534, "c": 5.766}, "sites": [["Bi", "4g", 0.1597, 0.3357, 0], ["Mn", "4e", 0, 0, 0.262], ["Mn", "4h", 0.093, 0.646, 0.5], ["O", "4f", 0, 0.5, 0.281], ["O", "4g", 0.147, 0.075, 0], ["O", "4h", 0.147, 0.082, 0.5], ["O", "8i", 0.114, 0.824, 0.25]]}}, "values": {"volume_Å3_per_atom": 11.55, "density_g_per_cm3": 7.17, "formation_energy_eV_per_atom": -1.649, "band_gap_eV": 0.83, "least_direct_gap_eV": 0.85, "magnetic_order": "antiferromagnetic", "net_spin_moment_μB_per_formula_unit": 0.0, "largest_atomic_spin_moment_μB": 2.97}, "measured": ["Measured at an unlisted temperature: a = 7.540 Å, b = 8.534 Å and c = 5.766 Å (Niizeki and Wachi, Zeitschrift für Kristallographie 127, 173, 1968; COD 9008146). The relaxed volume is 0.4% smaller. In the measured cell, the relaxed fractional coordinates put every atom within 0.24 Å of its measured place."], "notes_on_the_results": {"notes": ["Relaxed BiMn₂O₅: space group Pbam, 32 atoms in the primitive cell, 11.55 Å³ per atom, 7.17 g/cm³", "Neighbours: Bi has 8 O at 2.33 to 2.68 Å. Mn1 has 6 O (2 at 1.87, 2 at 1.92 and 2 at 1.95 Å) [MnO₆ octahedron, angles 80 to 97°]. Mn2 has 5 O (4 at 1.91 and 1 at 2.01 Å) [MnO₅ square pyramid]. O1 and O2 have 2 Mn at 1.91 to 1.95 Å (100° apart) and 2 Bi at 2.38 to 2.47 Å. O3 has 3 Mn (2 at 1.87 and 1 at 2.01 Å). O4 has 2 Mn at 1.91 and 1.92 Å (125° apart) and 2 Bi at 2.33 and 2.68 Å. The shortest Mn–Mn distance is 2.75 Å, Bi–Mn 3.34 Å and Bi–Bi 3.69 Å.", "DFT ends in this structure both from the starting structure and from a learned potential's guess.", "Formation energy: −1.649 eV per atom, from rhombohedral Bi (space group R-3m), antiferromagnetic γ-Mn (space group I4/mmm, not its usual form) and O₂ molecules.", "Magnetism: antiferromagnetic, with no net moment. Spins are parallel out to 2.75 Å, and opposed in all of the Mn2–Mn2 pairs at 2.92 Å and in all of the Mn1–Mn1 pairs at 2.99 Å. The moments within atomic spheres, whose radii are about 0.4 of each atom's shortest bond and so grow with it, are Mn1 ±2.22; Mn2 ±2.97 and ±2.94 μB.", "This is the lowest state found from 50 collinear starts. On the structure relaxed from parallel spins, rougher runs with fewer k-points give the states these energies in meV per Mn, by the share of pairs that are opposed: this order (none of Mn1–Mn1 at 2.79 Å, all of Mn2–Mn2 at 2.93 Å, all of Mn1–Mn1 at 2.99 Å, all of Mn1–Mn2 at 3.60 Å and half of Mn2–Mn2 at 4.15 Å), −60; none of Mn1–Mn1 at 2.79 Å, none of Mn2–Mn2 at 2.93 Å, all of Mn1–Mn1 at 2.99 Å, all of Mn1–Mn2 at 3.60 Å and none of Mn2–Mn2 at 4.15 Å, −49; all of Mn1–Mn1 at 2.79 Å, all of Mn2–Mn2 at 2.93 Å, none of Mn1–Mn1 at 2.99 Å, half of Mn1–Mn2 at 3.60 Å and none of Mn2–Mn2 at 4.15 Å, −48; parallel, 0. With each relaxed and with the full k-points, this state lies 70 meV per Mn below parallel spins. The list leaves out further states, from −48 up.", "This order shifts atoms by up to 0.01 Å, which is averaged out in the structure above.", "Band gap (PBE+D3): 0.83 eV, indirect. The least direct gap is 0.85 eV. That is in the zone of the magnetic cell, which is twice as large as the crystal's primitive cell and folds its bands. Spin–orbit coupling, which is left out, may narrow or close this gap. In our tests on 266 insulators with bismuth, pooled over methods from PBE and r²SCAN to hybrids and G₀W₀, it took 0.45 eV off the gap in the median, and up to 1.7."]}, "run_times": {"this_calculation": ["The learned potential PET-OMat, first guess at the structure, which DFT may not use (32 atoms): 13 s on 4 vCPUs (AMD EPYC).", "PBE+D3 single point, 32 runs (32 atoms, spin-polarised): from 20 s to 57 s (both of those: 36 k-points, light settings) on 4 vCPUs (AMD EPYC), summing to 18 min.", "PBE+D3 single point, 29 runs (spin-polarised): from 7 s (32 atoms, 54 k-points, light settings) to 1.8 min (64 atoms, 24 k-points, light settings) on 16 vCPUs, summing to 13 min.", "PBE+D3 relaxation, 9 runs (spin-polarised): from 16 s (32 atoms, 48 k-points, 7 steps) to 4.2 min (64 atoms, 75 k-points, 7 steps) on 16 vCPUs, summing to 12 min.", "PBE+D3 single point with band energies, 2 runs (64 atoms, 75 k-points, spin-polarised): 1.7 min (bands at 16 k-points) and 2.3 min (bands at 52 k-points) on 16 vCPUs.", "s-dftd3, D3 dispersion energies at several volumes (32 atoms): 1 s on 4 vCPUs (AMD EPYC).", "Together these used 9.0 vCPU-hours."]}}